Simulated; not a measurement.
{"formula": "KPb2NpBr8", "space_group": "P2/m", "property": "refractive index and optical absorption", "method": {"name": "r²SCAN+rVV10 by independent particles, moved to HSE06's gap, without excitons, local fields, phonons or spin–orbit coupling", "program": "dft", "known_error": "We have no test on magnets, and in our tests on 54 other crystals with direct gaps over 1.2 eV, it missed the refractive index measured below the gap by 3% on average."}, "notes": ["In a magnet one shift for all transitions is crude, and those within an ion's own shell, which colour many such crystals, are missing. With Pb and Np, spin–orbit coupling could lower the edge by anything from almost nothing to about 1.2 eV, and no value from this spectrum is corrected for that. If p, d or f levels of Pb and Np form a band edge, spin–orbit coupling mixes them, which can brighten a weak or forbidden transition, though not one that parity forbids, and can shrink the spread between polarisations. r²SCAN+rVV10 misplaces the f levels of Np, so the transitions from or to them are unreliable.", "Spin–orbit coupling, which is left out, splits a partly filled f shell, and may change the gap and this spectrum markedly.", "The onsets share the error of HSE06's gap. We have no test on such magnets, and in our tests on four magnetic dioxides of actinides HSE06 missed the measured gap by 0.3 eV on average.", "The remaining notes are on the crystal's structure and ground state.", "A partly filled 5f shell has several states in r²SCAN, and a calculation can end in one that is up to 0.1 eV per atom above the lowest, with another gap and another ranking of the magnetic orders.", "The ground state's moments on neptunium are the spins alone, without the orbital moments that spin–orbit coupling brings. The real moments on neptunium, and their order, may be quite different, or they may vanish.", "r²SCAN puts the filled 5f levels of neptunium too high and the empty ones too low, so the real gap may be much wider than r²SCAN's, as it was by 1.5 to 2 eV in our tests of three dioxides.", "With spin–orbit coupling a gap in r²SCAN+rVV10 is usually too narrow, so it needn't be nearer the real one than the gap without.", "r²SCAN+rVV10 can choose the wrong magnetic order, or give one to a crystal that really has none."], "caution": "The crystal's structure or ground state is in some doubt; see the notes after the results.", "values": {"refractive_index_at_long_wavelengths": 1.93, "electronic_permittivity": 3.73, "refractive_index_at_589_nm": 2.0, "refractive_index_at_589_nm_by_polarisation": {"at 25° from c": 1.96, "along b": 2.0, "at 26° from a": 2.02}, "birefringence_at_long_wavelengths": 0.049, "birefringence_at_589_nm": 0.062, "abbe_number": 19, "onset_of_direct_absorption_at_1_per_μm_eV": 3.27, "onset_above_band_gap_eV": 0.16, "onset_of_direct_absorption_at_10_per_μm_eV": 4.27, "direct_absorption_at_589_nm_per_μm": 0, "efficiency_of_an_ideal_solar_cell_0.5_μm_thick_by_direct_absorption_percent": 2.2}, "structure": {"cell": {"a": 6.882, "b": 9.072, "c": 7.048, "beta": 90.62}, "sites": [["K", "1a", 0, 0, 0], ["Pb", "2l", 0.5, 0.246, 0.5], ["Np", "1b", 0, 0.5, 0], ["Br", "2m", 0.2553, 0, 0.6269], ["Br", "2n", 0.2344, 0.5, 0.6576], ["Br", "4o", 0.2573, 0.2732, 0.1413]], "relaxed_in": "r²SCAN+rVV10", "starting_structure": "a calculated one from the Alexandria database"}, "ground_state": {"method": "r²SCAN+rVV10", "program": "dft", "energy_above_hull_meV_per_atom": 73, "magnetic_order": "ferromagnetic", "kind_of_order_is_decided_in_this_method": false}, "notes_on_the_results": {"notes": ["Every transition is moved up by 1.25 eV, which makes the least direct gap 3.14 eV, as in HSE06. The band gap in HSE06 is 3.11 eV, and without phonons nothing is absorbed between the two.", "The transition across r²SCAN+rVV10's least direct gap, at Γ, is forbidden or nearly so: its Kane energy 2|p|²/m is under 0.01 eV. The first transition at that point whose mean Kane energy is 1 eV or more lies 2.51 eV higher.", "Some polarisation reaches 1 per μm at 3.24 eV, and at 3.61 eV all of them do, a spread of 0.37 eV. The first polarisation lies at 42° from c and the last along b, 90° apart.", "Up to 10 eV, the mean ε₂, smoothed by 0.1 eV, has peaks of 0.90 at 4.3 eV and 6.8 at 6.5 eV.", "Sunlight (AM1.5G) offers 1.3 mA/cm² above the band gap of 3.11 eV, of which a film 500 nm thick on a mirror, with no reflection at its front, absorbs 0.9. With only the radiative loss of a perfect absorber with that gap, a film's efficiency would be 2.2%.", "The remaining notes are on the crystal's structure and ground state.", "The magnetic order is undecided, since the lowest states are too close to rank with confidence."]}, "run_times": {"this_property": ["HSE06 single point with band energies (12 atoms, 3×3×3 k-mesh, bands at 9 k-points, spin-polarised): 22 min on 16 vCPUs (Intel Xeon).", "HSE06 single point with band energies (12 atoms, 3×3×3 k-mesh, bands at 9 k-points, spin-polarised): 6.2 min on 32 vCPUs (Intel Xeon).", "PBEsol+U single point, 3 runs (12 atoms, 8 k-points, spin-polarised): 20 s to 1.8 min each on 4 vCPUs (Intel Xeon), summing to 3.5 min.", "PBEsol+U search for the lowest filling of the orbitals (12 atoms, 8 k-points, spin-polarised, light settings): 3.1 min on 4 vCPUs (Intel Xeon).", "r²SCAN+rVV10 single point with independent-particle optics, 2 runs (12 atoms, 96 k-points, spin-polarised): 7.6 min (1 k-point for the optics, 38 empty bands) and 20 min (87 empty bands, k·p interpolation between the k-points) on 16 vCPUs (Intel Xeon).", "Together these used 17 vCPU-hours."]}}